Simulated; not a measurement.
{"formula": "CaTiTeO6", "space_group": "P312", "property": "point defect", "of": {"defect": "Al on Ti's site"}, "method": {"name": "DD-RSH-CAM supercell at one k-point, with the atoms held where r²SCAN left them after a search in PBEsol, and corrected for its size", "program": "VASP 6.6.1, with our DFT code for the band gap and the permittivities, and pydefect 0.10.1 for the correction", "known_error": "Four deep acceptors' levels were 0.4 to 1.2 eV deeper than measured."}, "notes": ["Charges from +3 to −1 were calculated, in a supercell of 72 atoms whose images lie 10.0 Å apart. There, at one mean-value k-point, away from Γ, VASP relaxed 16 defect structures with PBEsol, and then, with r²SCAN, the best at each charge that the defect held. A relaxation stops, often at its first step in the second functional, once it is predicted to gain under 4 meV more in the first or 8 meV in the second, and that gain is counted. One that runs out of steps may have up to 50 meV left. The size correction (after Kumagai and Oba) uses a static permittivity of 9.3 to 15.8 by axis.", "VASP then ran DD-RSH-CAM on four of the defect's structures and on the perfect cell, with the atoms held. Those are the states that were stable in r²SCAN or might become so, and the hybrid hasn't tested any other charge. The valence-band top is the perfect cell's highest level, moved by r²SCAN's step from its k-point to the true top, and the gap of 6.0 eV is DD-RSH-CAM's by our DFT code. These values leave out spin–orbit coupling, which hardly changes the ground state's gap. DD-RSH-CAM's share of exact exchange falls from 100% at short range to 26% at long range, which is the inverse of the crystal's electronic permittivity, and is half way between at 0.3 Å. Where a band edge is made of d levels whose shell isn't full, DD-RSH-CAM's gap can be far too wide: by 1 to 3 eV in the monoxides from MnO to NiO (Liu et al., 2020, J. Phys.: Condens. Matter 32, 015502). In our tests it is 0.7 eV too wide in TiO₂, whose shell is empty, and in LiCoO₂, whose cobalt has no moment, it is 6.5 eV where HSE06 gives 4.2.", "Each charge's spin was chosen at a k-point that splits degenerate levels, and in PBEsol unless another came close there, so a higher one may be the true one. Only the nearest neighbours are listed, so longer bonds may be left out.", "The remaining notes are on the crystal's structure and ground state.", "In a wide-gap oxide of Ti, V, Nb, Ta, Mo or W, the gap in r²SCAN is typically 0 to 15% below the measured edge of absorption, by our tests."], "caution": "Some of these results are doubtful; see the notes after them.", "structure": {"cell": {"a": 5.16, "c": 5.007}, "sites": [["Ca", "1a", 0, 0, 0], ["Ti", "1d", "1/3", "2/3", 0.5], ["Te", "1f", "2/3", "1/3", 0.5], ["O", "6l", 0.3758, 0.0061, 0.7131]], "relaxed_in": "r²SCAN", "starting_structure": "a calculated one, made by putting other elements into a structure from the Materials Project or the Crystallography Open Database and relaxing it with the learned potential PET-OMat"}, "values": {"host_band_gap_eV": 6.01, "stable_charges": null, "transition_levels": [{"charges": "+1/0", "above_valence_band_eV": null, "below_conduction_band_eV": null}, {"charges": "0/-1", "above_valence_band_eV": 2.17, "below_conduction_band_eV": 3.84}]}, "ground_state": {"method": "r²SCAN", "program": "our DFT code", "energy_above_hull_meV_per_atom": 0, "magnetic_order": "none"}, "notes_on_the_results": {"notes": ["The study in r²SCAN has these doubts. At a charge of +1 the second hole comes out 1.16 eV less deep than the first, but from plain r²SCAN, which tends to spread such carriers. So that charge may well lie lower, and its energy and levels aren't settled. By this method a hole also traps itself in the perfect crystal, by 0.71 eV, so no more than the rest of its depth binds it to the defect. The hybrid ran only on its structures, so a level beside a charge of +1 isn't settled here either.", "As the Fermi level rises through the gap, the defect's charge seems to go from +1 to 0, then −1. (+1/0) isn't settled, and came out 1.34 eV above the valence-band top and 4.67 eV below the conduction-band bottom. (0/−1) lies 2.17 eV above the valence-band top and 3.84 eV below the conduction-band bottom.", "Counting from the valence-band top, the study from r²SCAN's energies, in HSE06's gap of 4.3 eV, has (+1/0) unsettled at 0.38 eV; (0/−1) at 1.54 eV. That puts (0/−1) 2.75 eV below HSE06's conduction-band bottom. That study's energy at a charge of 0 isn't plain r²SCAN's, whose self-interaction tends to spread a carrier. The trapped hole's energy is taken from its orbital, as calculated in the same structure without that carrier. Not all of that study's levels are settled.", "At a charge of −1, it has 6 O at 1.93 Å, where Ti had 6 O at 1.97 Å. At a charge of 0, with one unpaired electron and 70% of the atoms' spin on one O, it has 6 O at 1.87 to 1.94 Å, where Ti had 6 O at 1.97 Å. At a charge of +1, with two unpaired electrons and 68% of the atoms' spin on two O, it has 6 O at 1.89 to 1.92 Å, where Ti had 6 O at 1.97 Å.", "At a charge of +1, DD-RSH-CAM leaves a force of 3.0 eV/Å, net of any in the perfect cell, on an atom, so that state might gain up to some tenths of an eV by relaxing. With self-interaction taken out, the study in r²SCAN traps a hole 1.54 eV from the valence-band top, at a charge of 0. Methods can differ by half an eV or more on such a carrier, even on one structure."]}, "run_times": {"this_property": ["Our DFT code, r²SCAN DFPT permittivity and Born charges with their ground state (9 atoms, 96 k-points, further k-points of its own for the field's response): 14 s on 4 vCPUs (AMD EPYC).", "Our DFT code, RPA@r²SCAN dielectric matrix at one q-point with its ground state (9 atoms, 2×2×2 k-mesh, 1,036 empty bands, 150 eV screening cutoff): 10 s on 16 vCPUs (AMD EPYC).", "Our DFT code, DD-RSH-CAM single point (9 atoms, 4×4×4 k-mesh): 18 s on 16 vCPUs (AMD EPYC).", "Our DFT code, DD-RSH-CAM's screened stand-in single point with band energies (9 atoms, 4×4×4 k-mesh, bands at 2 k-points): 27 s on 16 vCPUs (AMD EPYC).", "Our DFT code, r²SCAN single point (9 atoms, 96 k-points): 6 s on 4 vCPUs (AMD EPYC).", "Our DFT code, HSE06 single point with band energies (9 atoms, 4×4×4 k-mesh, bands at 2 k-points): 20 s on 16 vCPUs (AMD EPYC).", "Our DFT code, r²SCAN single point with band energies (9 atoms, 6×6×6 k-mesh, bands at 4 k-points): 8 s on 4 vCPUs (AMD EPYC).", "Our DFT code, r²SCAN DFPT Γ-point phonons, permittivity and Born charges with their ground state (9 atoms, 96 k-points, further k-points of its own for the field's response): 18 s on 16 vCPUs (AMD EPYC).", "pydefect, finite-size charge corrections, 26 runs: 2 to 3 s each on 4 vCPUs, summing to 56 s.", "Its runs, timed or not, include those on the perfect crystal, and the semilocal search for the defect's structures."]}}